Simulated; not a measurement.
{"formula": "VRu3Ga2", "space_group": "P4/mmm", "property": "plasma frequency and Fermi velocity", "method": {"name": "r²SCAN", "program": "The DFT code and BoltzTraP2 26.3.1", "known_error": "In our tests on 28 metals, its plasma frequencies missed the measured ones by 13% in the median and were mostly too high, most of all in the magnets Fe and FeSn, at 1.7 and 2.6 times the measured."}, "notes": ["BoltzTraP2 interpolated the bands from 576 irreducible k-points. The sums over the Fermi surface are at 300 K, without spin–orbit coupling. The plasma frequency is Drude's, unscreened. All electrons are taken to have one mean free path λ, which isn't calculated. Correlations that make electrons heavier are left out."], "structure": {"cell": {"a": 3.005, "c": 8.922}, "sites": [["V", "1a", 0, 0, 0], ["Ru", "1d", 0.5, 0.5, 0.5], ["Ru", "2h", 0.5, 0.5, 0.1613], ["Ga", "2g", 0, 0, 0.336]], "relaxed_in": "r²SCAN", "starting_structure": "a calculated one from the Alexandria database"}, "values": {"plasma_frequency_eV": 4.29, "rms_fermi_velocity_1e5_m_per_s": 4.92, "resistivity_times_mean_free_path_1e-16_ohm_m2": 14.6, "lowest_plasma_frequency_eV": 3.49, "highest_plasma_frequency_eV": 4.64, "resistivity_times_mean_free_path_along_best_axis_1e-16_ohm_m2": 13.2, "resistivity_times_mean_free_path_along_worst_axis_1e-16_ohm_m2": 18.4}, "ground_state": {"method": "r²SCAN", "program": "dft", "energy_above_hull_meV_per_atom": 46, "magnetic_order": "none"}, "notes_on_the_results": {"notes": ["The plasma frequency is 4.64 eV in the ab plane and 3.49 along c, with a root mean square of 4.29. On their own k-mesh, these sums have 0.39 states per eV and atom at the Fermi level.", "The resistivity times λ is 13.2 × 10⁻¹⁶ Ω m² in the ab plane and 18.4 along c, with a harmonic mean of 14.6."]}, "run_times": {"this_property": ["r²SCAN single point with band energies, 4 runs (6 atoms, 486 k-points): from 7 s (bands at 105 k-points) to 22 s (bands at 320 k-points) on 4 vCPUs (AMD EPYC), summing to 53 s.", "r²SCAN single point with band energies (6 atoms, 486 k-points, bands at 576 k-points): 8 s on 16 vCPUs (AMD EPYC).", "BoltzTraP2, band interpolation and Boltzmann transport, 3 runs (6 atoms, 7 bands): from 10 s (234 irreducible k-points) to 12 s (576 irreducible k-points) on 4 vCPUs (AMD EPYC), summing to 34 s.", "Together these used 7.9 vCPU-minutes."]}}